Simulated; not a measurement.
{"formula": "MnNiRuSn", "space_group": "F-43m", "property": "Bader charges", "method": {"name": "r²SCAN, with Bader's analysis of the density", "program": "our DFT code", "known_error": "In our tests on over 100 crystals, our DFT code's and VASP's mean charges of an element differed by 0.01 e in the median, and by about 0.3 e at most, in perchlorates, where our DFT code's match a calculation with all the electrons."}, "notes": ["A Bader charge is not an oxidation state: in a salt it's usually smaller, and in an alloy it also counts how the atoms share the space.", "Our own script averages the atoms' charges, and gives any maximum of the density on a bond between two like atoms of a non-metal or metalloid to those atoms.", "Electrons between the atoms, as in an electride, count as an atom's unless the density has a maximum there.", "The values leave out spin–orbit coupling.", "The remaining notes are on the crystal's structure and ground state.", "r²SCAN can give a metal moments that are too large, or that the real one lacks, and can choose the wrong order."], "structure": {"cell": {"a": 6.149}, "sites": [["Mn", "4a", 0, 0, 0], ["Ni", "4c", 0.25, 0.25, 0.25], ["Ru", "4d", 0.75, 0.75, 0.75], ["Sn", "4b", 0.5, 0.5, 0.5]], "relaxed_in": "r²SCAN", "starting_structure": "a calculated one from the Open Quantum Materials Database"}, "values": {"mean_charges_e": {"Mn": 0.71, "Ni": -0.28, "Ru": -0.85, "Sn": 0.42}, "mean_basin_volumes_Å3": {"Mn": 11.1, "Ni": 13.1, "Ru": 17.9, "Sn": 16.1}}, "ground_state": {"method": "r²SCAN", "program": "our DFT code", "energy_above_hull_meV_per_atom": 23, "magnetic_order": "ferromagnetic"}, "run_times": {"this_property": ["Our DFT code, r²SCAN single point with Bader charges (4 atoms, 15×15×15 k-mesh, spin-polarised): 62 s on 4 vCPUs (AMD EPYC)."]}}